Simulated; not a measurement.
{"material": "amorphous SiO₂/largely crystalline HfO₂ with an oxide layer of 75% Ti and 25% Lu", "family": "dipole layers between amorphous silica and largely crystalline hafnia", "design": {"dopant": "Ti", "codopant": "Lu", "share": 25}, "added_cations_1e14_per_cm2": {"Lu": 1.81, "Ti": 5.44}, "method": "Learned potentials made this structure. NEP89 quenched the two films, and PET-MAD relaxed them, and then, with every mass set to 25 u, melted the middle of the stack at 5000 K, held it at 3200 K for 4.5 ps, cooled it to 1400 K in 9 ps and then to 100 K, and relaxed it. r²SCAN at 500 eV (PAW, Γ point, dipole correction) then relaxed it for up to 12 steps, towards 0.12 eV/Å. Atoms tagged 0 stayed where the potentials put them, and those tagged 2 moved as one body. The undoped stacks' and crystalline oxides' values were calculated beforehand in the DFT code, with the same PAW files. A threshold shift is the vacuum step of a blank, which is the same stack with a layer of HfO₂, less this stack's.", "check_against_measurements": "This method missed its check: for six elements, differences between mean shifts were 0.32 V off, where 0.25 was allowed and predicting no change gives 0.44. That supports a large change's direction, and not its size. The other quantities are unchecked. No measured shift was compared for Lu. Measured with Ti alone, in other stacks: about +0.25 V for 1 nm of its oxide (Maeng et al., Applied Physics Letters 96, 082905, 2010).", "limits": "There is no silicon channel, gate metal or fixed charge, and the layer was put at the interface by hand. The potentials have no explicit long-range electrostatics. PET-MAD's energies favour large dipoles more than r²SCAN's do, so it probably exaggerates differences between layers. The slab's free faces can set its gap. The melt's height is fixed by an assumed volume for each oxide, which the added thickness mostly repeats.", "note": "This is one small glass. Its step scatters from glass to glass by 0.6 to 1.2 V, depending on the layer, so only the mean of many is a prediction. A state's shares are as the DFT code divides it among the atoms, and another division would give other shares.", "zero_of_the_shifts": "The blank only adds HfO₂ to HfO₂, which should shift nothing, yet its vacuum step lies 0.26 ± 0.05 V from that of the stack with no layer, for an unknown cause. So the zero of these shifts is unsure by about that much, and those from the blank were mostly more negative than the measured ones. This layer's mean shift is negative from the blank and positive from the stack with no layer, so the calculation doesn't show which way it moves a threshold.", "threshold_shift_of_all_cells_V": {"mean": -0.099, "standard_error": 0.064, "cells": 126, "mean_from_the_stack_with_no_layer": 0.167}, "r2SCAN": {"vacuum_step_hafnia_less_silica_eV": -2.159, "slab_gap_eV": 2.996, "highest_filled_state_shares": {"O": 0.95, "Si": 0.0, "Hf": 0.03, "Lu": 0.0, "Ti": 0.02}, "lowest_empty_state_shares": {"O": 0.23, "Si": 0.0, "Hf": 0.02, "Lu": 0.01, "Ti": 0.74}, "threshold_shift_V": 1.014, "largest_force_left_eV_per_angstrom": 0.075, "dopants": {"Lu": {"effective_coordination_number": 5.06, "oxygen_bond_angstrom": 2.193, "share_of_its_oxygens_on_Si": 0.27, "share_of_its_oxygens_on_Hf": 0.55}, "Ti": {"effective_coordination_number": 4.6, "oxygen_bond_angstrom": 1.881, "share_of_its_oxygens_on_Si": 0.33, "share_of_its_oxygens_on_Hf": 0.63}}, "Si_O_Si_bridges": 42, "oxygens_on_one_Si": 12, "O_O_bonds": 0}, "structure_from_the_learned_potentials": {"cell_angstrom": [10.5, 10.5, 29.0], "elements": "O O O O O O O O O Si O O Si Si O Si Si Si O O O O O O O Si O O O O O Si O O O O O O O O O O Si Si Si O Si O O O Si O O O Si Si O O Si Si Si O Si O Si Si O O Si O Si Si O Hf O O Hf Hf Hf O O Hf Hf O O O O Hf O O O O Hf Hf Hf Hf Hf O O O O Hf Hf O O O Hf O Hf O O O Hf Hf O O Hf O O Hf O Hf O O O Hf Hf O O O O O O Hf O O O O O O O O O O O O O O O Lu Lu O Ti O Ti O Ti O Ti Ti O O O Ti O O O", "tags": "01101110110101000101001000100111001000011100110111111101000100000100111121112212122111121122111111222112222212221121222222121221111122122212111111111111111111111111111", "positions_angstrom": [[2.528, 2.356, 7.751], [2.358, 7.929, 11.07], [9.553, 0.731, 10.278], [9.384, 2.866, 5.478], [3.103, 2.771, 14.571], [9.291, 3.02, 11.436], [1.971, 9.727, 14.056], [5.701, 1.542, 8.136], [5.265, 1.68, 10.68], [2.383, 8.542, 9.596], [9.777, 0.232, 5.748], [0.848, 4.49, 11.496], [1.121, 2.605, 8.525], [8.475, 1.791, 10.83], [4.651, 5.591, 5.208], [5.046, 5.304, 8.363], [5.757, 1.38, 6.524], [10.151, 9.86, 9.646], [10.267, 6.33, 7.564], [7.48, 1.216, 11.982], [6.161, 8.542, 7.866], [0.676, 4.146, 8.368], [3.731, 7.081, 14.356], [8.3, 8.687, 6.196], [2.06, 7.514, 8.349], [2.782, 2.344, 6.132], [0.774, 1.187, 15.249], [6.246, 7.569, 5.423], [6.214, 5.723, 7.331], [9.691, 8.673, 10.644], [1.278, 9.784, 9.503], [9.708, 4.57, 11.307], [2.756, 3.814, 5.445], [6.211, 10.37, 6.049], [7.558, 2.407, 9.651], [10.495, 1.789, 7.684], [9.468, 9.701, 8.202], [2.093, 6.323, 6.039], [4.251, 1.66, 5.91], [3.91, 9.058, 9.254], [1.488, 2.354, 10.062], [6.304, 8.551, 10.385], [6.706, 8.83, 6.369], [8.045, 3.649, 6.065], [7.803, 6.885, 16.338], [5.133, 1.958, 13.237], [3.29, 5.213, 6.027], [9.926, 10.11, 12.877], [1.22, 1.931, 12.514], [4.87, 6.619, 9.283], [4.056, 3.216, 13.321], [5.46, 3.988, 9.241], [5.587, 10.003, 12.396], [10.397, 7.554, 12.938], [1.117, 7.121, 7.078], [5.856, 1.072, 12.076], [1.428, 1.684, 5.484], [7.371, 4.934, 5.236], [9.78, 4.975, 8.33], [1.689, 3.09, 11.489], [6.162, 5.963, 5.726], [6.855, 2.518, 6.088], [9.676, 9.382, 6.632], [8.59, 4.231, 7.505], [10.389, 1.69, 6.052], [5.291, 8.2, 9.18], [3.717, 4.89, 7.557], [0.492, 8.458, 6.386], [6.36, 8.603, 11.994], [9.307, 5.202, 9.862], [5.954, 2.453, 9.422], [9.455, 8.666, 12.253], [3.474, 9.138, 23.792], [1.048, 6.961, 16.53], [10.408, 2.739, 20.072], [6.971, 0.314, 20.118], [1.725, 2.737, 23.361], [1.726, 7.986, 23.359], [1.326, 3.244, 15.723], [6.977, 6.697, 23.728], [2.136, 3.623, 19.389], [3.474, 5.322, 22.261], [5.226, 7.985, 23.36], [5.415, 0.372, 18.002], [3.053, 4.004, 16.708], [0.119, 4.037, 14.314], [7.063, 5.596, 20.137], [10.479, 0.072, 22.26], [0.461, 4.872, 16.7], [0.882, 2.4, 17.601], [10.473, 3.888, 23.785], [5.224, 9.452, 21.972], [1.537, 1.57, 19.506], [5.311, 1.563, 19.693], [5.384, 6.758, 19.64], [10.268, 9.455, 18.381], [0.22, 4.133, 18.549], [5.206, 8.304, 18.291], [10.476, 6.698, 23.728], [3.477, 1.448, 23.734], [1.726, 4.201, 21.97], [6.933, 9.516, 18.333], [3.623, 9.616, 18.169], [8.728, 9.456, 21.968], [1.728, 1.475, 21.78], [8.729, 6.727, 21.773], [8.725, 2.735, 23.354], [10.476, 9.139, 23.785], [8.693, 1.776, 19.628], [6.973, 3.886, 23.781], [5.222, 1.473, 21.774], [6.977, 1.446, 23.724], [8.79, 6.793, 19.625], [1.599, 7.086, 19.785], [5.225, 6.724, 21.776], [2.651, 8.464, 16.692], [5.224, 2.736, 23.355], [8.725, 4.204, 21.966], [8.731, 1.476, 21.772], [10.475, 5.321, 22.259], [1.728, 6.723, 21.776], [6.976, 0.07, 22.259], [10.427, 0.327, 20.054], [3.476, 3.889, 23.787], [8.799, 3.484, 18.311], [6.974, 5.321, 22.259], [3.476, 0.071, 22.265], [10.452, 5.534, 20.087], [7.3, 8.132, 19.72], [3.31, 0.524, 16.515], [3.558, 5.774, 20.143], [3.446, 0.573, 19.942], [1.728, 9.45, 21.968], [8.727, 7.988, 23.356], [10.376, 8.255, 20.107], [3.475, 6.696, 23.731], [10.476, 1.447, 23.731], [5.223, 4.202, 21.965], [2.973, 8.425, 19.637], [6.976, 9.137, 23.784], [8.672, 0.214, 18.179], [0.258, 9.048, 16.358], [6.863, 2.859, 19.618], [10.221, 7.277, 18.043], [5.69, 7.285, 12.607], [1.243, 6.42, 14.626], [7.878, 8.584, 12.546], [4.359, 2.83, 18.515], [5.251, 5.293, 18.288], [4.487, 2.377, 16.404], [2.123, 7.75, 13.119], [7.891, 5.96, 17.73], [1.811, 10.045, 15.961], [9.123, 6.538, 15.423], [3.435, 4.552, 18.453], [9.046, 5.396, 12.505], [5.242, 6.323, 14.091], [2.132, 6.096, 18.092], [10.057, 5.751, 14.028], [0.768, 0.57, 13.538], [4.903, 4.532, 13.698], [6.423, 3.309, 16.77], [1.545, 10.372, 18.168], [6.978, 4.184, 18.148], [6.477, 6.564, 15.476], [3.208, 3.436, 11.945], [7.809, 8.423, 16.9]]}, "structure_after_r2SCAN": {"cell_angstrom": [10.5, 10.5, 29.0], "elements": "O O O O O O O O O Si O O Si Si O Si Si Si O O O O O O O Si O O O O O Si O O O O O O O O O O Si Si Si O Si O O O Si O O O Si Si O O Si Si Si O Si O Si Si O O Si O Si Si O Hf O O Hf Hf Hf O O Hf Hf O O O O Hf O O O O Hf Hf Hf Hf Hf O O O O Hf Hf O O O Hf O Hf O O O Hf Hf O O Hf O O Hf O Hf O O O Hf Hf O O O O O O Hf O O O O O O O O O O O O O O O Lu Lu O Ti O Ti O Ti O Ti Ti O O O Ti O O O", "tags": "01101110110101000101001000100111001000011100110111111101000100000100111121112212122111121122111111222112222212221121222222121221111122122212111111111111111111111111111", "positions_angstrom": [[2.528, 2.356, 7.751], [2.317, 7.952, 11.089], [9.548, 0.775, 10.274], [9.384, 2.866, 5.478], [3.035, 2.813, 14.61], [9.235, 3.05, 11.485], [1.813, 9.792, 14.112], [5.701, 1.542, 8.136], [5.238, 1.697, 10.68], [2.363, 8.546, 9.6], [9.777, 0.232, 5.748], [0.822, 4.496, 11.498], [1.121, 2.605, 8.525], [8.45, 1.812, 10.843], [4.651, 5.591, 5.208], [5.046, 5.304, 8.363], [5.757, 1.38, 6.524], [10.133, 9.888, 9.65], [10.267, 6.33, 7.564], [7.446, 1.226, 11.986], [6.161, 8.542, 7.866], [0.676, 4.146, 8.368], [3.697, 7.156, 14.419], [8.3, 8.687, 6.196], [2.06, 7.514, 8.349], [2.782, 2.344, 6.132], [0.589, 1.27, 15.262], [6.246, 7.569, 5.423], [6.214, 5.723, 7.331], [9.644, 8.724, 10.667], [1.258, 9.789, 9.513], [9.685, 4.588, 11.314], [2.756, 3.814, 5.445], [6.211, 10.37, 6.049], [7.543, 2.417, 9.658], [10.495, 1.789, 7.684], [9.468, 9.701, 8.202], [2.093, 6.323, 6.039], [4.251, 1.66, 5.91], [3.894, 9.056, 9.266], [1.491, 2.361, 10.067], [6.275, 8.579, 10.393], [6.706, 8.83, 6.369], [8.045, 3.649, 6.065], [7.742, 6.938, 16.411], [5.096, 2.001, 13.24], [3.29, 5.213, 6.027], [9.804, 10.193, 12.883], [1.198, 1.961, 12.525], [4.871, 6.623, 9.283], [4.011, 3.245, 13.364], [5.456, 3.994, 9.244], [5.54, 10.035, 12.415], [10.348, 7.649, 12.982], [1.117, 7.121, 7.078], [5.82, 1.105, 12.081], [1.428, 1.684, 5.484], [7.371, 4.934, 5.236], [9.78, 4.975, 8.33], [1.678, 3.107, 11.487], [6.162, 5.963, 5.726], [6.855, 2.518, 6.088], [9.676, 9.382, 6.632], [8.59, 4.231, 7.505], [10.389, 1.69, 6.052], [5.28, 8.205, 9.176], [3.717, 4.89, 7.557], [0.492, 8.458, 6.386], [6.302, 8.631, 12.0], [9.297, 5.198, 9.861], [5.941, 2.458, 9.42], [9.384, 8.73, 12.267], [3.211, 9.202, 23.848], [0.832, 7.029, 16.553], [10.161, 2.796, 20.117], [6.705, 0.354, 20.178], [1.462, 2.802, 23.417], [1.462, 8.051, 23.415], [1.171, 3.312, 15.757], [6.714, 6.762, 23.784], [1.872, 3.704, 19.425], [3.211, 5.387, 22.317], [4.962, 8.05, 23.416], [5.182, 0.452, 18.042], [2.851, 4.041, 16.761], [0.047, 4.145, 14.311], [6.822, 5.644, 20.189], [10.215, 0.137, 22.316], [0.273, 4.916, 16.733], [0.661, 2.47, 17.633], [10.21, 3.952, 23.841], [4.96, 9.517, 22.028], [1.293, 1.646, 19.559], [5.063, 1.622, 19.749], [5.156, 6.81, 19.7], [10.026, 9.52, 18.446], [-0.057, 4.176, 18.563], [4.935, 8.384, 18.394], [10.213, 6.763, 23.784], [3.213, 1.512, 23.79], [1.462, 4.266, 22.026], [6.682, 9.569, 18.414], [3.354, 9.688, 18.22], [8.464, 9.521, 22.024], [1.464, 1.54, 21.836], [8.465, 6.792, 21.829], [8.462, 2.8, 23.41], [10.213, 9.204, 23.841], [8.452, 1.824, 19.689], [6.709, 3.95, 23.837], [4.958, 1.538, 21.83], [6.713, 1.511, 23.78], [8.559, 6.878, 19.696], [1.321, 7.115, 19.812], [4.962, 6.789, 21.832], [2.423, 8.541, 16.726], [4.96, 2.801, 23.411], [8.461, 4.269, 22.022], [8.467, 1.541, 21.828], [10.211, 5.386, 22.315], [1.464, 6.788, 21.832], [6.712, 0.134, 22.315], [10.182, 0.389, 20.107], [3.212, 3.953, 23.843], [8.553, 3.472, 18.34], [6.711, 5.386, 22.315], [3.212, 0.135, 22.321], [10.179, 5.574, 20.135], [7.017, 8.17, 19.793], [3.061, 0.6, 16.598], [3.308, 5.844, 20.194], [3.196, 0.64, 20.0], [1.465, 9.515, 22.024], [8.463, 8.053, 23.412], [10.074, 8.324, 20.2], [3.212, 6.761, 23.787], [10.212, 1.511, 23.787], [4.959, 4.267, 22.021], [2.601, 8.525, 19.655], [6.712, 9.202, 23.84], [8.419, 0.266, 18.256], [0.028, 9.124, 16.414], [6.623, 2.912, 19.685], [10.106, 7.343, 18.161], [5.604, 7.325, 12.616], [1.171, 6.488, 14.666], [7.814, 8.588, 12.569], [4.12, 2.911, 18.607], [5.028, 5.368, 18.338], [4.294, 2.41, 16.49], [2.086, 7.825, 13.153], [7.779, 5.979, 17.788], [1.568, 10.124, 16.018], [9.128, 6.673, 15.55], [3.188, 4.636, 18.507], [9.036, 5.465, 12.494], [5.189, 6.373, 14.117], [1.937, 6.164, 18.112], [9.98, 5.849, 14.038], [0.648, 0.643, 13.554], [4.832, 4.583, 13.742], [6.202, 3.376, 16.846], [1.284, 10.464, 18.21], [6.761, 4.238, 18.228], [6.479, 6.613, 15.471], [3.182, 3.466, 11.975], [7.681, 8.447, 17.057]]}, "run_times": ["melt and quench of 2 cells with the learned potential PET-MAD, 64 runs (167 atoms): 2,076 to 5,847 s each on 4 vCPUs (AMD EPYC, Intel Xeon).", "r²SCAN relaxation, 128 runs (167 atoms): 122 to 1,165 s each on 16 vCPUs (AMD EPYC, Intel Xeon).", "HSE06 single point, 4 runs (167 atoms): 754 to 1,381 s each on 16 vCPUs (Intel Xeon)."]}